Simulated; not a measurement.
{"film": "amorphous In–Ga–Zn oxide (In:Ga:Zn = 1:3:2)", "defect": "an oxygen vacancy", "method": "Plane-wave PAW DFT in VASP 6.6.1, with the potentials In_d, Ga_d_GW, Zn, O and H, at 450 eV, in a periodic amorphous cell of about 72 metal atoms, made self-consistent at the one k-point (¼, ¼, ¼). Each run begins with a rough one in PBEsol, which in a charged cell gives a BRMIX warning, as it starts from neutral atoms. Every run is a single point at a structure that r²SCAN relaxed in our DFT code, in a cell that a learned potential had quenched. A defect's structure is a minimum from a search about one site. It needn't be the lowest there, nor its charge the stable one. The cell has one defect for about 100 O, and a uniform background cancels any charge. Its O are matched to the perfect film's by the least movement, which also names any vacant site, and a distance from the defect is from the nearest of that site and its H. r²SCAN and LAK are meta-GGAs, and HSE06 is a screened hybrid. A shift is a core electron's binding energy, as XPS sees it, less its element's mean in the perfect cell. An initial-state shift has no hole, and is that of the depth of r²SCAN's 1s level, for the metals too. A shift with the hole comes from the cost in total energy of taking an electron from one atom's O 1s, In 3d, Ga 2p or Zn 2p shell and out of the cell, while the valence electrons relax, without spin, and the atoms and the other core electrons are held. That cost less the 1s level's depth is set against its mean over eight O, or two atoms of that metal, drawn at random from the perfect cell, and the difference is added to the initial-state shift. A defect's cell is aligned with the perfect one on the levels of the half of the atoms that lie furthest from the defect. The atoms described are any hydroxyl's O, the nearest metal to any H on metal and, where electrons are trapped, the nearby metal or pair of metals whose spheres gain most s electrons in r²SCAN. Beside an H, those must also match the metals that hold the electrons in our DFT code. If that leaves no O or no metal, the most changed one is added, which is that within 4 Å whose 1s level the defect moves most, up or down. In, Ga and Zn count as bonded to O within 2.65, 2.35 and 2.5 Å, and to H within 2.45, 2.2 and 2.25, and H to O within 1.3.", "film's_making": "The film is modelled by 8 cubic, periodic and stoichiometric cells of 168 atoms, with no surface and no hydrogen of their own. A learned potential cooled each from a melt, at 10 K/ps from 1,900 to 700 K, at no pressure. r²SCAN relaxed the cells to zero pressure, though a cube keeps a shear stress of about 1 GPa, and aged them: it put a vacancy (neutral, and +2) or a proton at each O, or a hydride beside each metal atom, relaxed, undid that and relaxed again, and kept any form that was over 0.04 eV lower with no O–O or metal–metal bond. A wider search can still find lower ones. A sputtered or ALD film isn't made so, and its structure may differ.", "known_errors": "An initial-state shift can have the wrong sign beside a defect: in our first 450 or so defects, r²SCAN's hole added 0.4 to 1.0 eV at a hydroxyl, and took 0.3 to 1.0 eV from a metal with trapped electrons, 0.2 ± 0.1 from a hydride's metal and 0.1 ± 0.2 from an O beside a vacancy. Beside a charged defect that was alone, with no free carriers, the shifts would be roughly 0.2 eV higher for each positive charge and lower for each negative one, which can be 100% of them, and that isn't added. The few drawn atoms leave the zero of the shifts with a hole unsure by about 0.04 eV, or 8% of a shift of 0.5 eV. In five defects' cells, a cutoff of 600 eV or four k-points moved r²SCAN's shifts by at most 0.01 eV, or 2% of their mean size. Between gases, such shifts were within about 5% of those of PySCF with all electrons, though each metal had only two or three gases. No larger cell was tried, and no second code has repeated a film.", "lab_check": "Against hydroxyls' measured O 1s shifts in eight crystalline hydroxides and oxyhydroxides, r²SCAN's were 14% (0.16 eV) off on average, mostly too small, which passes our bar of 25%. LAK's and HSE06's were 12% off. In amorphous InGaZnO₄, ZnGa₂O₄ and ZnAl₂O₄, seven separations of O 1s from a metal's line, less the same in that metal's own oxide, were 92% (0.23 eV) off in r²SCAN, which misses that bar, though the sources themselves scatter by 0.1 to 0.3 eV. The shifts of metal–metal bonds in GaSe and InSe had the right sign and were 33% too small, but are too few for a test. No shift at a vacancy or a hydride was checked.", "series": "XPS shifts: oxygen vacancies in amorphous In–Ga–Zn oxide (In:Ga:Zn = 1:3:2)", "cell": {"name": "cell 1, site 112", "atoms_with_no_defect": "In12 Ga36 Zn24 O96", "side_Å": 12.82, "film's_density_g/cm³": 5.48}, "charge": "0", "metals_about_the_vacant_site_in_the_perfect_film": "Ga2Zn", "atoms_within_4_Å_of_the_defect_or_described_below,_by_their_numbers_in_this_cell,_xyz_in_Å": "the vacant site: 0.00 0.00 0.00; Ga 28: -0.74 0.14 1.35; Ga 26: -0.97 1.04 -1.04; O 162: 0.82 -0.19 2.44; Zn 68: 2.00 -1.74 -0.02; O 112: 0.44 -2.81 0.00; O 88: -1.61 -1.48 1.86; O 146: -0.35 0.79 -2.80; O 95: 2.41 -0.76 -1.57; O 73: -0.58 2.89 -0.86; O 158: -1.77 1.59 2.07; O 92: -2.06 -2.00 -1.40; Ga 22: -0.52 -2.98 -1.57; Zn 51: -2.81 -2.10 0.41; O 74: -2.75 1.77 -1.35; Zn 70: -1.71 3.12 0.79; Ga 44: -0.43 -0.75 -3.76; O 147: 0.32 -2.37 -3.15; Ga 38: 0.85 3.86 -0.31; O 101: -3.95 -0.32 0.32", "about_this_form": ["The perfect film here is a lower form of the cell, to which the search for this defect led, though the drawn atoms are the first form's."], "atoms": [{"line": "O 1s of atom 112", "is": "the most changed O within 4 Å", "neighbours_(and_how_many_O_each_metal_has)": "Ga at 1.85 Å (4 O), Ga at 1.85 Å (4 O), Zn at 1.89 Å (3 O)", "from_the_defect_Å": 2.84, "in_the_perfect_film": "Ga at 1.84 Å (4 O), Ga at 1.84 Å (4 O), Zn at 2.00 Å (4 O)", "moved_from_there_Å": 0.14, "initial-state_shift_in_r²SCAN_eV": 0.55, "of_which_the_change_from_the_perfect_film_eV": 0.43, "shift_with_the_hole_eV": {"r²SCAN": 0.77, "LAK": 0.78, "HSE06": 0.79}}, {"line": "Ga 2p of atom 26", "is": "a metal with a share of the trapped electrons", "neighbours": "O at 1.88, 1.89 and 1.95 Å; nearest metal Ga at 2.57 Å", "from_the_defect_Å": 1.76, "in_the_perfect_film": "O at 1.81, 1.82, 1.84 and 1.87 Å; nearest metal Zn at 2.77 Å", "moved_from_there_Å": 0.26, "s_electrons_gained_in_r²SCAN": 0.09, "initial-state_shift_in_r²SCAN_eV": 0.05, "of_which_the_change_from_the_perfect_film_eV": 0.43, "shift_with_the_hole_eV": {"r²SCAN": -0.37, "LAK": -0.38, "HSE06": -0.41}}, {"line": "Ga 2p of atom 28", "is": "a metal with a share of the trapped electrons", "neighbours": "O at 1.90, 1.92 and 1.93 Å; nearest metal Ga at 2.57 Å", "from_the_defect_Å": 1.55, "in_the_perfect_film": "O at 1.83, 1.84, 1.87 and 1.87 Å; nearest metal Ga at 3.01 Å", "moved_from_there_Å": 0.35, "s_electrons_gained_in_r²SCAN": 0.07, "initial-state_shift_in_r²SCAN_eV": 0.16, "of_which_the_change_from_the_perfect_film_eV": 0.47, "shift_with_the_hole_eV": {"r²SCAN": -0.27, "LAK": -0.27, "HSE06": -0.3}}], "other_atoms_within_4_Å": {"columns": "the atom (and its neighbours), its distance from the defect in Å, its initial-state shift in r²SCAN, and the change in that from the perfect film, in eV", "rows": ["O 162 (Ga2Zn) 2.58 0.16 0.14", "Zn 68 (3 O, was 4 O) 2.65 0.38 0.70", "O 88 (Ga2Zn) 2.87 -0.02 0.07", "O 146 (Ga2Zn) 2.93 0.18 -0.04", "O 95 (In2Zn) 2.97 -0.39 0.37", "O 73 (Ga2Zn) 3.07 -0.18 0.31", "O 158 (InGaZn) 3.15 0.06 0.06", "O 92 (InGaZn) 3.19 -0.04 0.09", "Ga 22 (4 O) 3.41 -0.02 0.07", "Zn 51 (5 O) 3.53 -0.09 0.07", "O 74 (Ga2Zn) 3.54 -0.15 0.21", "Zn 70 (4 O, was 5 O) 3.65 0.29 0.26", "Ga 44 (4 O) 3.85 0.17 0.07", "O 147 (In2Ga2) 3.96 0.81 -0.04", "Ga 38 (4 O) 3.96 0.26 0.25", "O 101 (GaZn3) 3.97 0.06 0.10"]}, "initial-state_shifts_in_r²SCAN_of_the_cell's_95_O": {"mean_change_from_the_perfect_film_of_the_11_within_4_Å_eV": 0.15, "greatest_eV": {"here": 1.08, "at_the_same_sites_in_the_perfect_film": 0.96}, "number_over_+0.8_eV": {"here": 4, "at_the_same_sites_in_the_perfect_film": 2}}, "mean_seconds_for_one_hole_on_16_vCPUs,_with_the_last_two_starting_from_r²SCAN's_orbitals": {"the start in PBEsol": 239, "r²SCAN": 380, "LAK": 377, "HSE06": 2281}, "run_times": ["r²SCAN ground state, with core levels and field gradients, in VASP, 2 runs (167 to 168 atoms): 872 to 902 s each on 16 vCPUs (AMD EPYC).", "single points with a core hole in r²SCAN, then LAK, then HSE06, in VASP, 3 runs (167 atoms): 2,764 to 3,819 s each on 16 vCPUs (AMD EPYC, Intel Xeon).", "LAK ground state, with core levels and field gradients, in VASP (167 atoms): 924 s on 16 vCPUs (Intel Xeon).", "HSE06 ground state, with core levels and field gradients, in VASP (167 atoms): 3,013 s on 16 vCPUs (Intel Xeon)."]}